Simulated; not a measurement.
{"formula": "KNaAl2Br8", "space_group": "R-3", "property": "spin–orbit splittings at the band edges", "method": {"name": "r²SCAN with spin–orbit coupling", "program": "dft", "known_error": "In our tests on 11 semiconductors with no atom heavier than tellurium, r²SCAN's split-off energies were typically 5% under the measured ones (in Carrier and Wei, arXiv:cond-mat/0403409), while its gaps are usually too narrow, and its spin splittings have had only one test against measurement (Sakano et al., arXiv:1205.3005)."}, "notes": ["The bands, and so the gap, were made self-consistent with spin–orbit coupling, with no atom moved.", "The crystal has an inversion, which with time reversal keeps every level twofold, so no band's spins are split.", "Coordinates of k are in the reciprocal axes of the conventional cell.", "The remaining notes are on the crystal's structure and ground state.", "The gap of a halide in r²SCAN+rVV10 is typically 25 to 35% too narrow, by our tests."], "structure": {"cell": {"a": 6.728, "c": 28.563}, "sites": [["K", "3a", 0, 0, 0], ["Na", "3b", 0, 0, 0.5], ["Al", "6c", 0, 0, 0.2527], ["Br", "6c", 0, 0, 0.3332], ["Br", "18f", -0.0051, 0.3538, 0.4393]], "relaxed_in": "r²SCAN+rVV10", "starting_structure": "a calculated one from the Alexandria database"}, "values": {"r²SCAN_gap_without_the_coupling_eV": 5.0, "r²SCAN_gap_with_the_coupling_eV": 4.9, "valence_top_at": "near k = (0, 0, 0.5)", "conduction_bottom_at": "Γ", "valence_spin_splitting_meV": 0, "valence_spin_splitting_coefficient_α_eV_Å": 0, "conduction_spin_splitting_meV": 0, "conduction_spin_splitting_coefficient_α_eV_Å": 0}, "ground_state": {"method": "r²SCAN+rVV10", "program": "dft", "energy_above_hull_meV_per_atom": 8, "magnetic_order": "none"}, "notes_on_the_results": {"notes": ["Without the coupling, neither edge is a threefold level that lies clear of the other bands, so no split-off energy is given."]}, "run_times": {"this_property": ["r²SCAN single point, 2 runs (12 atoms): 9 s (32 k-points) and 19 s (108 k-points) on 4 vCPUs (Intel Xeon).", "r²SCAN single point with band energies (12 atoms, 32 k-points, bands at 51 k-points): 7 s on 16 vCPUs (Intel Xeon).", "r²SCAN single point with band energies (12 atoms, 32 k-points, bands at 33 k-points): 23 s on 4 vCPUs (Intel Xeon).", "r²SCAN+SOC single point with band energies (12 atoms, 32 k-points, with a search for the band edges over many further k-points): 11 s on 16 vCPUs (Intel Xeon).", "Together these used 8.2 vCPU-minutes."]}}